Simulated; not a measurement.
{"series": "XPS lines: N at the O vacancy of amorphous SiO₂ in a stack of amorphous SiO₂ on amorphous InGaZnO₄, by its depth at interface 1, amorphous InGaZnO₄ under amorphous SiO₂", "what_changes": "its depth, and with it the local bonds and strain, which differ from site to site. The atom with the hole differs too, as each member says", "about": "These values are gathered from the members' own records, and the series may have further members that aren't given here. A pair of members is compared in the methods that have both. The methods disagree on it if two put it in opposite orders, each by more than any stated margin, and it's otherwise too close to tell if one is within that margin. Signs are counted likewise. A percentage is null where the mean size is within the margin. Agreement between methods doesn't show that they're right.", "quantities": [{"quantity": "the change that the defect makes in an atom's In 3d binding energy, in eV, with the defect in charge +5", "methods_and_checks": ["XPS binding energies by ΔSCF in VASP 6.6.1, with plane waves to 420 eV and PAW potentials, in the screened hybrid HSE06, the meta-GGA r²SCAN and the GGA PBEsol, each self-consistent. A binding energy is the total energy with one core electron taken from one atom, less the ground state's, with the atoms held. The valence electrons relax about the hole. The hole is spherical and has no spin, and the other core electrons are frozen, so there are no multiplets, spin–orbit splittings, satellites or widths. The structures were relaxed beforehand in our DFT code's HSE06. The runs have the one k-point (¼, ¼, ¼). The electron leaves the cell, and the hole's periodic images are removed by this study's own solution of Komsa and Pasquarello's model, with the layers' calculated optical permittivities. That leaves a lone hole at its nearest interface, with the thick layer on each side going on for ever, and with any layer of under 8.5 Å between them as it is. No layer has free carriers. The defect has the lowest form that a search found near its site, from starts that were built by rule or proposed by learned potentials. It's named as it was built, and its bonds show what it became. Only a few of the added and near atoms have a hole. Most near ones were picked for a bond to an added atom or for the largest change of their potential in our DFT code, so they aren't typical. Each charge has the spin that a search for lower electronic states found in our DFT code, and keeps it with the hole. Of the charges that stayed at the defect, those given are up to three that HSE06 has lowest as the Fermi level crosses the upper half of the gap of amorphous InGaZnO₄, with the one at its top, and the neutral one of a bare O vacancy. None under −4 was tried, and those over +4 only for some impurities and added protons. The defect's own images are removed by that model too, with static permittivities, and its cell is lined up with the clean stack at the far atoms. Each binding energy is calculated as a difference from the same line in a gas. A shift uses no measured value. The valence edge of amorphous InGaZnO₄ is its bulk's, at the layer's middle in the clean stack, in each functional's own bands, and a crystal's includes spin–orbit coupling. Its distance from this cell's last filled level is our DFT code's, with r²SCAN's for PBEsol. A measurement from the Fermi level is higher by that level's height over the edge. Against measurements, this study's HSE06 values (r²SCAN's at metals) were off on average by 0.32 eV (28.4%) in 55 shifts of atoms at interfaces or defects (with the right sign in 50 of the 51 of 0.3 eV or more), 0.33 eV (12.1%) in 16 shifts between layers (with the right sign in 16 of the 16 of 0.3 eV or more) and 0.42 eV (42% of a typical shift of 1 eV) in 38 lines counted from another element's or from a metal's Fermi level. Our marks are 25% with nine right signs in ten for each of the first two groups, and 0.5 eV for the third. By those, the first misses. Without GeO₂'s values, whose miss led us to change Ge's PAW file, the first group was 0.29 eV (26.6%) off, and the first misses. 49 more measured values have no calculated one. A measured peak's assignment to a bonding is itself often inferred, and some were measured on another shell, as Ga's and Ge's 3d. Of the shifts in the first two groups, In's 2 were 0.20 eV (41%) off, too small. As a test of the frozen core, HSE06's shifts between gas molecules were set against all-electron ΔSCF in PySCF: In 3d was, in one shift, within 0.01 eV (1%). Each value is one atom's, in one small model, and atoms of one bonding differ by a few tenths of an eV in a glass. The core is frozen but for the hole."], "members": [{"member": "a vacancy of O, with N (built at O176), 0.9 Å into the amorphous InGaZnO₄ from interface 1: In30, 5.2 Å from the defect's centre, with bonds to five O", "note": "With the defect in charge +5, Si147 lies 2.7 Å from its own site in the clean stack; O178 lies 1.6 Å from its own site in the clean stack; N246 lies 1.8 Å from the site of O176, on which it was put; 35 bonds beyond the defect's own atoms have formed or broken, so the changes include a rearrangement of the stack; the far atoms' levels scatter by up to 0.33 eV about the model of its charge (33% of a shift of 1 eV), so the correction and line-up that all its values share are less sure. "}, {"member": "a vacancy of O, with N (built at O207), 2.1 Å into the amorphous InGaZnO₄ from interface 1: In28, 4.0 Å from the defect's centre, with bonds to five O", "note": "With the defect in charge +5, the passivant has left the vacancy's neighbours, and bonds only to O196 and O83; the vacancy has moved or spread from the site that is named; In28 lies 2.1 Å from its own site in the clean stack; Zn53 lies 4.5 Å from its own site in the clean stack; N246 lies 2.7 Å from the site of O207, on which it was put; 39 bonds beyond the defect's own atoms have formed or broken, so the changes include a rearrangement of the stack; the far atoms' levels scatter by up to 0.27 eV about the model of its charge (27% of a shift of 1 eV), so the correction and line-up that all its values share are less sure. "}]}, {"quantity": "the change that the defect makes in an atom's In 3d binding energy, in eV, with the defect in charge −1", "methods_and_checks": ["XPS binding energies by ΔSCF in VASP 6.6.1, with plane waves to 420 eV and PAW potentials, in the screened hybrid HSE06, the meta-GGA r²SCAN and the GGA PBEsol, each self-consistent. A binding energy is the total energy with one core electron taken from one atom, less the ground state's, with the atoms held. The valence electrons relax about the hole. The hole is spherical and has no spin, and the other core electrons are frozen, so there are no multiplets, spin–orbit splittings, satellites or widths. The structures were relaxed beforehand in our DFT code's HSE06. The runs have the one k-point (¼, ¼, ¼). The electron leaves the cell, and the hole's periodic images are removed by this study's own solution of Komsa and Pasquarello's model, with the layers' calculated optical permittivities. That leaves a lone hole at its nearest interface, with the thick layer on each side going on for ever, and with any layer of under 8.5 Å between them as it is. No layer has free carriers. The defect has the lowest form that a search found near its site, from starts that were built by rule or proposed by learned potentials. It's named as it was built, and its bonds show what it became. Only a few of the added and near atoms have a hole. Most near ones were picked for a bond to an added atom or for the largest change of their potential in our DFT code, so they aren't typical. Each charge has the spin that a search for lower electronic states found in our DFT code, and keeps it with the hole. Of the charges that stayed at the defect, those given are up to three that HSE06 has lowest as the Fermi level crosses the upper half of the gap of amorphous InGaZnO₄, with the one at its top, and the neutral one of a bare O vacancy. None under −4 was tried, and those over +4 only for some impurities and added protons. The defect's own images are removed by that model too, with static permittivities, and its cell is lined up with the clean stack at the far atoms. Each binding energy is calculated as a difference from the same line in a gas. A shift uses no measured value. The valence edge of amorphous InGaZnO₄ is its bulk's, at the layer's middle in the clean stack, in each functional's own bands, and a crystal's includes spin–orbit coupling. Its distance from this cell's last filled level is our DFT code's, with r²SCAN's for PBEsol. A measurement from the Fermi level is higher by that level's height over the edge. Against measurements, this study's HSE06 values (r²SCAN's at metals) were off on average by 0.32 eV (28.4%) in 55 shifts of atoms at interfaces or defects (with the right sign in 50 of the 51 of 0.3 eV or more), 0.33 eV (12.1%) in 16 shifts between layers (with the right sign in 16 of the 16 of 0.3 eV or more) and 0.42 eV (42% of a typical shift of 1 eV) in 38 lines counted from another element's or from a metal's Fermi level. Our marks are 25% with nine right signs in ten for each of the first two groups, and 0.5 eV for the third. By those, the first misses. Without GeO₂'s values, whose miss led us to change Ge's PAW file, the first group was 0.29 eV (26.6%) off, and the first misses. 49 more measured values have no calculated one. A measured peak's assignment to a bonding is itself often inferred, and some were measured on another shell, as Ga's and Ge's 3d. Of the shifts in the first two groups, In's 2 were 0.20 eV (41%) off, too small. As a test of the frozen core, HSE06's shifts between gas molecules were set against all-electron ΔSCF in PySCF: In 3d was, in one shift, within 0.01 eV (1%). Each value is one atom's, in one small model, and atoms of one bonding differ by a few tenths of an eV in a glass. The core is frozen but for the hole."], "members": [{"member": "a vacancy of O, with N (built at O176), 0.9 Å into the amorphous InGaZnO₄ from interface 1: In30, bonded to the added N, with bonds to four O and one N", "HSE06": -0.98, "r²SCAN": -0.95, "PBEsol": -0.87}, {"member": "a vacancy of O, with N (built at O207), at interface 1: In28, bonded to the added N, with bonds to four O and one N", "note": "With the defect in charge −1, 8 bonds beyond the defect's own atoms have formed or broken, so the changes include a rearrangement of the stack.", "HSE06": -0.12, "r²SCAN": -0.13, "PBEsol": -0.13}], "agreement": {"margin": 0.1, "all methods": {"on_each_member's_sign": {"agree": 2, "disagree": 0}, "on_each_pair's_order": {"agree": 1, "disagree": 0}}, "r²SCAN against HSE06": {"on_each_member's_sign": {"agree": 2, "disagree": 0}, "on_each_pair's_order": {"agree": 1, "disagree": 0}, "mean_difference": 0.01, "mean_absolute_difference_as_percent_of_the_mean_size": 3.6, "mean_absolute_difference_in_changes_between_members_as_percent_of_their_mean_size": 4.7}, "PBEsol against HSE06": {"on_each_member's_sign": {"agree": 2, "disagree": 0}, "on_each_pair's_order": {"agree": 1, "disagree": 0}, "mean_difference": 0.05, "mean_absolute_difference_as_percent_of_the_mean_size": 10.9, "mean_absolute_difference_in_changes_between_members_as_percent_of_their_mean_size": 14.0}}}, {"quantity": "the added atom's N 1s binding energy from the valence edge of amorphous InGaZnO₄, in eV, with the defect in charge −1", "methods_and_checks": ["XPS binding energies by ΔSCF in VASP 6.6.1, with plane waves to 420 eV and PAW potentials, in the screened hybrid HSE06, the meta-GGA r²SCAN and the GGA PBEsol, each self-consistent. A binding energy is the total energy with one core electron taken from one atom, less the ground state's, with the atoms held. The valence electrons relax about the hole. The hole is spherical and has no spin, and the other core electrons are frozen, so there are no multiplets, spin–orbit splittings, satellites or widths. The structures were relaxed beforehand in our DFT code's HSE06. The runs have the one k-point (¼, ¼, ¼). The electron leaves the cell, and the hole's periodic images are removed by this study's own solution of Komsa and Pasquarello's model, with the layers' calculated optical permittivities. That leaves a lone hole at its nearest interface, with the thick layer on each side going on for ever, and with any layer of under 8.5 Å between them as it is. No layer has free carriers. The defect has the lowest form that a search found near its site, from starts that were built by rule or proposed by learned potentials. It's named as it was built, and its bonds show what it became. Only a few of the added and near atoms have a hole. Most near ones were picked for a bond to an added atom or for the largest change of their potential in our DFT code, so they aren't typical. Each charge has the spin that a search for lower electronic states found in our DFT code, and keeps it with the hole. Of the charges that stayed at the defect, those given are up to three that HSE06 has lowest as the Fermi level crosses the upper half of the gap of amorphous InGaZnO₄, with the one at its top, and the neutral one of a bare O vacancy. None under −4 was tried, and those over +4 only for some impurities and added protons. The defect's own images are removed by that model too, with static permittivities, and its cell is lined up with the clean stack at the far atoms. Each binding energy is calculated as a difference from the same line in a gas, and put on an absolute scale by the measured N 1s at 405.56 eV in NH₃ (as given in Huang, J. Chem. Theory Comput., 20, 7990, 2024). A shift uses no measured value. The valence edge of amorphous InGaZnO₄ is its bulk's, at the layer's middle in the clean stack, in each functional's own bands, and a crystal's includes spin–orbit coupling. Its distance from this cell's last filled level is our DFT code's, with r²SCAN's for PBEsol. A measurement from the Fermi level is higher by that level's height over the edge. Against measurements, this study's HSE06 values (r²SCAN's at metals) were off on average by 0.32 eV (28.4%) in 55 shifts of atoms at interfaces or defects (with the right sign in 50 of the 51 of 0.3 eV or more), 0.33 eV (12.1%) in 16 shifts between layers (with the right sign in 16 of the 16 of 0.3 eV or more) and 0.42 eV (42% of a typical shift of 1 eV) in 38 lines counted from another element's or from a metal's Fermi level. Our marks are 25% with nine right signs in ten for each of the first two groups, and 0.5 eV for the third. By those, the first misses. Without GeO₂'s values, whose miss led us to change Ge's PAW file, the first group was 0.29 eV (26.6%) off, and the first misses. 49 more measured values have no calculated one. A measured peak's assignment to a bonding is itself often inferred, and some were measured on another shell, as Ga's and Ge's 3d. As a test of the frozen core, HSE06's shifts between gas molecules were set against all-electron ΔSCF in PySCF: N 1s was, on average over 5 shifts, 0.07 eV (2%) off. Each value is one atom's, in one small model, and atoms of one bonding differ by a few tenths of an eV in a glass. The core is frozen but for the hole."], "members": [{"member": "a vacancy of O, with N (built at O176), 0.9 Å into the amorphous InGaZnO₄ from interface 1: N246, added, with bonds to one Ga, one In and one Si", "HSE06": 392.95, "r²SCAN": 393.73, "PBEsol": 394.27}, {"member": "a vacancy of O, with N (built at O207), at interface 1: N246, added, with bonds to one Ga, one In, one Si and one Zn", "note": "With the defect in charge −1, 8 bonds beyond the defect's own atoms have formed or broken, so the changes include a rearrangement of the stack.", "HSE06": 394.2, "r²SCAN": 394.95, "PBEsol": 395.46}], "agreement": {"margin": 0.1, "all methods": {"on_each_member's_sign": {"agree": 2, "disagree": 0}, "on_each_pair's_order": {"agree": 1, "disagree": 0}}, "r²SCAN against HSE06": {"on_each_member's_sign": {"agree": 2, "disagree": 0}, "on_each_pair's_order": {"agree": 1, "disagree": 0}, "mean_difference": 0.765, "mean_absolute_difference_as_percent_of_the_mean_size": 0.2, "mean_absolute_difference_in_changes_between_members_as_percent_of_their_mean_size": 2.4}, "PBEsol against HSE06": {"on_each_member's_sign": {"agree": 2, "disagree": 0}, "on_each_pair's_order": {"agree": 1, "disagree": 0}, "mean_difference": 1.29, "mean_absolute_difference_as_percent_of_the_mean_size": 0.3, "mean_absolute_difference_in_changes_between_members_as_percent_of_their_mean_size": 4.8}}}, {"quantity": "the change that the defect makes in an atom's O 1s binding energy, in eV, with the defect in charge −1", "methods_and_checks": ["XPS binding energies by ΔSCF in VASP 6.6.1, with plane waves to 420 eV and PAW potentials, in the screened hybrid HSE06, the meta-GGA r²SCAN and the GGA PBEsol, each self-consistent. A binding energy is the total energy with one core electron taken from one atom, less the ground state's, with the atoms held. The valence electrons relax about the hole. The hole is spherical and has no spin, and the other core electrons are frozen, so there are no multiplets, spin–orbit splittings, satellites or widths. The structures were relaxed beforehand in our DFT code's HSE06. The runs have the one k-point (¼, ¼, ¼). The electron leaves the cell, and the hole's periodic images are removed by this study's own solution of Komsa and Pasquarello's model, with the layers' calculated optical permittivities. That leaves a lone hole at its nearest interface, with the thick layer on each side going on for ever, and with any layer of under 8.5 Å between them as it is. No layer has free carriers. The defect has the lowest form that a search found near its site, from starts that were built by rule or proposed by learned potentials. It's named as it was built, and its bonds show what it became. Only a few of the added and near atoms have a hole. Most near ones were picked for a bond to an added atom or for the largest change of their potential in our DFT code, so they aren't typical. Each charge has the spin that a search for lower electronic states found in our DFT code, and keeps it with the hole. Of the charges that stayed at the defect, those given are up to three that HSE06 has lowest as the Fermi level crosses the upper half of the gap of amorphous InGaZnO₄, with the one at its top, and the neutral one of a bare O vacancy. None under −4 was tried, and those over +4 only for some impurities and added protons. The defect's own images are removed by that model too, with static permittivities, and its cell is lined up with the clean stack at the far atoms. Each binding energy is calculated as a difference from the same line in a gas, and put on an absolute scale by the measured O 1s at 539.9 eV in H₂O (as given in Huang, J. Chem. Theory Comput., 20, 7990, 2024). A shift uses no measured value. The valence edge of amorphous InGaZnO₄ is its bulk's, at the layer's middle in the clean stack, in each functional's own bands, and a crystal's includes spin–orbit coupling. Its distance from this cell's last filled level is our DFT code's, with r²SCAN's for PBEsol. A measurement from the Fermi level is higher by that level's height over the edge. Against measurements, this study's HSE06 values (r²SCAN's at metals) were off on average by 0.32 eV (28.4%) in 55 shifts of atoms at interfaces or defects (with the right sign in 50 of the 51 of 0.3 eV or more), 0.33 eV (12.1%) in 16 shifts between layers (with the right sign in 16 of the 16 of 0.3 eV or more) and 0.42 eV (42% of a typical shift of 1 eV) in 38 lines counted from another element's or from a metal's Fermi level. Our marks are 25% with nine right signs in ten for each of the first two groups, and 0.5 eV for the third. By those, the first misses. Without GeO₂'s values, whose miss led us to change Ge's PAW file, the first group was 0.29 eV (26.6%) off, and the first misses. 49 more measured values have no calculated one. A measured peak's assignment to a bonding is itself often inferred, and some were measured on another shell, as Ga's and Ge's 3d. Of the shifts in the first two groups, O's 12 were 0.50 eV (32.1%) off. As a test of the frozen core, HSE06's shifts between gas molecules were set against all-electron ΔSCF in PySCF: O 1s was, on average over 15 shifts, 0.02 eV (1%) off. Each value is one atom's, in one small model, and atoms of one bonding differ by a few tenths of an eV in a glass. The core is frozen but for the hole."], "members": [{"member": "a vacancy of O, with N (built at O176), 0.9 Å into the amorphous InGaZnO₄ from interface 1: O178, 2.8 Å from the defect's centre, with bonds to two Zn, one Ga and one In", "HSE06": -0.63, "r²SCAN": -0.61, "PBEsol": -0.56}, {"member": "a vacancy of O, with N (built at O207), at interface 1: O83, 2.8 Å from the defect's centre, with bonds to one Ga, one In and one Zn", "note": "With the defect in charge −1, 8 bonds beyond the defect's own atoms have formed or broken, so the changes include a rearrangement of the stack.", "HSE06": -0.54, "r²SCAN": -0.53, "PBEsol": -0.49}], "agreement": {"margin": 0.1, "all methods": {"on_each_member's_sign": {"agree": 2, "disagree": 0}, "on_each_pair's_order": {"agree": 0, "disagree": 0, "too_close_to_tell": 1}}, "r²SCAN against HSE06": {"on_each_member's_sign": {"agree": 2, "disagree": 0}, "on_each_pair's_order": {"agree": 0, "disagree": 0, "too_close_to_tell": 1}, "mean_difference": 0.015, "mean_absolute_difference_as_percent_of_the_mean_size": 2.6, "mean_absolute_difference_in_changes_between_members_as_percent_of_their_mean_size": null}, "PBEsol against HSE06": {"on_each_member's_sign": {"agree": 2, "disagree": 0}, "on_each_pair's_order": {"agree": 0, "disagree": 0, "too_close_to_tell": 1}, "mean_difference": 0.06, "mean_absolute_difference_as_percent_of_the_mean_size": 10.3, "mean_absolute_difference_in_changes_between_members_as_percent_of_their_mean_size": null}}}]}